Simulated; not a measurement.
{"formula": "CaSn2O4", "space_group": "Imma", "property": "surface energy and band edges", "of": {"face": "(1 1 0)", "terminations": ["O, with CaSnO2 at 0.33 Å beneath it as cut", "Sn, with O at 0.87 Å beneath it as cut"]}, "method": {"name": "r²SCAN on a slab", "program": "dft"}, "notes": ["The cut breaks 6.7 Sn–O (2.08 to 2.09 Å) and 4.5 Ca–O (2.44 Å) bonds per nm², besides 2.2 Sn–O (2.65 Å) contacts, for the two new faces together.", "The slab's two sides differ, so its energy and stress are their means, and any pair of numbers is in the order of the terminations.", "The slab is bare and stoichiometric. A learned potential (PET-OMat) chose its cut.", "The values leave out spin–orbit coupling.", "The remaining notes are on the crystal's structure and ground state.", "The gap in r²SCAN is typically 20 to 30% too narrow, by our tests."], "caution": "Some of these results are doubtful; see the notes after them.", "structure": {"cell": {"a": 6.241, "b": 7.549, "c": 9.138}, "sites": [["Ca", "4a", 0, 0, 0], ["Sn", "4c", 0.25, 0.25, 0.25], ["Sn", "4e", 0, 0.25, 0.6297], ["O", "8h", 0, 0.0687, 0.2475], ["O", "8i", 0.2452, 0.25, 0.0195]], "relaxed_in": "r²SCAN", "starting_structure": "a calculated one from the Alexandria database", "slab": {"atoms": 140, "thickness_A": 24.1, "surface_cell": {"a": 6.7, "b": 13.4, "gamma": 94.0}}}, "values": {"mean_surface_energy_J_per_m2": null, "ionisation_energy_eV": null, "electron_affinity_eV": null}, "ground_state": {"method": "r²SCAN", "program": "dft", "energy_above_hull_meV_per_atom": 119, "magnetic_order": "none"}, "notes_on_the_results": {"notes": ["As cut, the slab has an electric field inside, from a polar cut or from charge that passes between its sides, and it wasn't relaxed. Another termination of this face needn't have one. Such a field tilts a slab's levels, and makes its energy depend on its thickness. So its figures are unreliable, and none is given as a value.", "The remaining notes are on the crystal's structure and ground state.", "Learned potentials relaxed some other structures of this formula and put them higher, and DFT didn't calculate them, so one may still be lower."], "on_the_method": {"known_error": "None applies, since it gives no value."}}, "run_times": {"this_property": ["The learned potential PET-OMat, first guess at the structure, which DFT may not use (14 atoms): 10 s on 4 vCPUs (AMD EPYC).", "The learned potential PET-OMat, screening and relaxations of candidate slabs, 3 runs (at most 128 atoms): from 2.9 min (1 face) to 12 min (12 faces) on 16 vCPUs (AMD EPYC), summing to 19 min.", "r²SCAN relaxation in a fixed cell, 2 runs (cell with vacuum): 36 s (42 atoms, 9 k-points, 6 steps) and 1.9 min (56 atoms, 6 k-points, 7 steps) on 4 vCPUs (Intel Xeon 6975P-C).", "r²SCAN single point, 4 runs: from 8 s (14 atoms, 72 k-points) to 48 s (56 atoms, 6 k-points, cell with vacuum) on 4 vCPUs, summing to 2.0 min.", "r²SCAN relaxation in a fixed cell, 4 runs (cell with vacuum): from 41 s (70 atoms, 9 k-points, 7 steps) to 1.9 min (140 atoms, 4 k-points, 8 steps) on 16 vCPUs, summing to 4.8 min.", "r²SCAN single point, 10 runs: from 16 s (56 atoms, 4 k-points, cell with vacuum) to 9.3 min (140 atoms, 45 k-points, cell with vacuum) on 16 vCPUs (AMD EPYC), summing to 17 min.", "r²SCAN single point, 3 runs: from 15 s (28 atoms, 30 k-points) to 31 s (42 atoms, 4 k-points, cell with vacuum) on 4 vCPUs (AMD EPYC), summing to 64 s.", "r²SCAN single point with band energies, 3 runs (cell with vacuum): from 60 s (70 atoms, 12 k-points, bands at 16 k-points) to 4.3 min (140 atoms, 9 k-points, bands at 12 k-points) on 16 vCPUs (AMD EPYC), summing to 6.8 min.", "r²SCAN single point with band energies (14 atoms, 45 k-points, bands at 1 k-point): 7 s on 4 vCPUs (AMD EPYC).", "HSE06 single point with band energies (14 atoms, 45 k-points, bands at 3 k-points): 23 s on 16 vCPUs (AMD EPYC).", "HSE06 single point, 3 runs (4 k-points, cell with vacuum): from 44 s (42 atoms) to 2.4 min (84 atoms) on 16 vCPUs (AMD EPYC), summing to 4.4 min.", "Together these used 14 vCPU-hours.", "These runs were for 4 cuts of its faces together."]}}